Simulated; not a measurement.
{"fragment": "NO", "formula": "NO", "face": "C54-TiSi₂(111)", "about": "Part of a network of reactions for the thermal atomic layer deposition of TiSi2 on itself. The slab was cut from the crystal at rev-vdW-DF2's lattice (a = 4.805, b = 8.267, c = 8.541 Å), and is 6.9 Å thick, with its lowest 42% of atoms held and Si outermost. In rev-vdW-DF2 it had the lowest surface energy of 26 endings of 9 low-index faces that aren't polar, each in its smallest cell, at chemical potentials midway between those of the film's equilibria with its two neighbouring solids. In rev-vdW-DF2's tests of this slab with Cl, CO and an adatom, a finer k-mesh than the energies' moved an energy of adsorption by up to 0.01 eV (1.1%), a wider cell (where the site was the same) by 0.006 eV (0.5%), and more held layers by 0.04 eV (3.5%), where the percentages are of those energies' mean size. The film is taken to be this form of the crystal, though it may grow in another, or be amorphous.", "method": "Plane-wave PAW DFT. rev-vdW-DF2 made the structures and vibrations, from starts that learned potentials proposed, and r²SCAN+rVV10, optB88-vdW and RPBE are single points on those structures. optB88-vdW is close kin to rev-vdW-DF2, so their agreement shows little, and RPBE has no dispersion, so it binds large fragments too weakly. A star marks what is adsorbed. Each fragment is alone in its cell on a clean face, where a film that grows is crowded and rough. Energies are electronic, with no zero-point energy unless they say so. The slab is Ti24Si48, with its lowest 30 atoms held, in a cell of 1.36 nm² by 20 Å, with a dipole correction. Its k-mesh is 2×2 shifted for structures and 3×3 for energies, which are extrapolated from a Gaussian smearing of 0.2 eV. Each energy had a search for lower electronic states. rev-vdW-DF2's also tested for a magnet, and the other methods have spin only where it found one. Free molecules and solids were relaxed in rev-vdW-DF2 too, in cells and meshes of their own, and each method has one cutoff for them and the slab. Atoms count as bonded within 1.22 times the sum of their covalent radii plus 0.1 Å, and hollows of different stacking aren't told apart. Wavenumbers are with the slab held still, so by the reduced mass the stretch of a bond to one of its atoms is too low, by up to about half where that atom is much the lighter.", "search": "The learned potential PET-MAD relaxed 40 starts, which were made by docking it at random sites. It then tried 16 changes to the lowest. Another learned potential relaxed 48 more starts. DFT relaxed 2 of the proposed structures.", "known_errors": ["Against 9 binding energies of H, O and small molecules on Ru, Rh and Ir, derived from measurements, the mean absolute error was 0.33 eV (29% of the mean size) in rev-vdW-DF2, 0.49 (43%) in r²SCAN+rVV10, 0.33 (29%) in optB88-vdW and 0.29 (25%) in RPBE. In rev-vdW-DF2, all of them were too strong. RPBE's error is mostly that of NH₃ and two alkanes, which it binds too weakly or not at all. In rev-vdW-DF2, 7 differences between them of over 0.2 eV (0.61 on average) were 25% off, and 100% had the right sign. So rev-vdW-DF2 missed our pass mark (0.2 eV and 25%, with differences under 50% off and 85% right in sign). Trends between faces are barely tested. No measured case had a halogen, a precursor or a large ligand, or was on Mo or a compound.", "A random 75 early fragments were searched again, about three times as hard and from another seed. In rev-vdW-DF2 that found a state over 0.1 eV lower (3% of a mean formation energy) in 6 of them, by at most 0.8 eV. The larger ones among them had had about 50 to 65 starts on PET-MAD, where later ones have 112."], "first_starts_that_became_something_else_on_PET-MAD": {"N* + O*": 7}, "adsorption_energy_eV": {"reaction": "NO(g) → NO*", "unpaired_electrons_in_the_gas": 1, "rev-vdW-DF2": -2.67, "r²SCAN+rVV10": -2.57, "optB88-vdW": -2.69, "RPBE": -1.69, "range": "1.00 eV, 42% of their mean size (0.12 eV without RPBE)", "signs": "agree"}, "formation_energy_eV": {"reaction": "NH3(g) + H2O(g) → NO* + 2.5 H2(g)", "rev-vdW-DF2": 1.55, "r²SCAN+rVV10": 1.89, "optB88-vdW": 1.41, "RPBE": 2.41, "range": "1.00 eV, 55% of their mean size (0.48 eV without RPBE)", "signs": "agree"}, "desorption": {"about": "Whole, by detailed balance with an ideal gas, assuming that every collision sticks with no barrier, on 15 sites a nm². It may react sooner. The adsorbate's atoms vibrate harmonically on a rigid slab, with imaginary modes and those under 50 cm⁻¹ raised to that, which understates the entropy of what is loosely bound.", "°C": [200, 300, 400], "rev-vdW-DF2_zero_point_change_on_adsorbing_eV": 0.05, "free_energy_of_adsorption_at_10_Pa_eV": {"rev-vdW-DF2": [-1.39, -1.13, -0.87], "r²SCAN+rVV10": [-1.3, -1.03, -0.77], "optB88-vdW": [-1.41, -1.15, -0.89], "RPBE": [-0.41, -0.15, 0.11]}, "log10_rate_constant_per_s": {"rev-vdW-DF2": [-10.7, -5.8, -2.4], "r²SCAN+rVV10": [-9.6, -5.0, -1.7], "optB88-vdW": [-10.9, -6.0, -2.6], "RPBE": [-0.2, 2.8, 4.9], "range": [10.7, 8.8, 7.5], "range_without_RPBE": [1.3, 1.0, 0.9]}}, "in_rev-vdW-DF2": {"bonded": "N to 1 Si and 2 Ti; O to 1 Si and 1 Ti", "bonds_to_the_slab_Å": {"N1–Si(s)": [1.78], "N1–Ti(s)": [2.08, 2.18], "O2–Si(s)": [1.8], "O2–Ti(s)": [2.12]}, "own_bonds_Å": {"N1–O2": 1.48}, "bader_charge_e": -2.07, "bader_charges_e": {"N1": -1.14, "O2": -0.94}, "work_function_eV": {"clean": 4.68, "with_it": 4.72}, "d_band_centre_of_the_bonded_atoms_when_clean_eV": 1.08, "largest_move_of_a_slab_atom_Å": 0.31, "wavenumbers_cm-1": "274 325 359 441 613 733", "poses_and_their_eV_above_it_on_the_structures_mesh": [["N to 1 Si and 2 Ti; O to 1 Si and 1 Ti", 0.0], ["N to 1 Si and 2 Ti; O to 1 Si and 1 Ti", 0.07]], "structure_Å": "N1 0.00 0.00 0.09; O2 -0.60 -1.22 0.67; Ti(s) 1.07 0.07 -1.68; Ti(s) -1.84 -0.58 -0.92; Si(s) -0.64 1.65 0.28; Si(s) 0.03 -2.32 -0.61"}, "run_times": ["a search for a fragment's poses with the learned potential PET-MAD (74 atoms): 120 s on 16 vCPUs (AMD EPYC).", "relaxations with a learned potential, and not DFT (74 atoms): 6 s on one shared H100.", "rev-vdW-DF2 relaxation of a slab, 3 runs (72 to 74 atoms): 25 to 62 s each on 16 vCPUs (AMD EPYC, Intel Xeon).", "rev-vdW-DF2 single point on a slab, with a search for lower electronic states, 3 runs (72 to 74 atoms): 29 to 356 s each on 16 vCPUs (AMD EPYC, Intel Xeon).", "r²SCAN+rVV10 single point on a slab, with a search for lower electronic states, 2 runs (72 to 74 atoms): 90 to 124 s each on 16 vCPUs (AMD EPYC, Intel Xeon).", "optB88-vdW single point on a slab, with a search for lower electronic states, 2 runs (72 to 74 atoms): 30 to 40 s each on 16 vCPUs (AMD EPYC, Intel Xeon).", "RPBE single point on a slab, with a search for lower electronic states, 2 runs (72 to 74 atoms): 19 to 27 s each on 16 vCPUs (AMD EPYC).", "rev-vdW-DF2 force constants of an adsorbate by finite differences in the DFT code (74 atoms): 152 s on 16 vCPUs (AMD EPYC)."]}